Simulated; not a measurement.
{"formula": "Ta7Fe6B8", "space_group": "P6/m", "property": "orbital make-up of the electronic states", "method": {"name": "r²SCAN, with Löwdin's projections of the states", "program": "our DFT code", "known_error": "In our tests on 61 crystals, our DFT code and VASP agreed within 0.05 eV on a centre and 1 point on a share nine times in ten, but another choice of orbitals often changes a share by 10 to 60% of itself, and typically moves a centre by 0.1 eV, or by 0.3 for an early metal's d and 0.7 for a metal's p."}, "notes": ["Our DFT code projects the states on free atoms' orbitals, made orthogonal by Löwdin's method, and our own script averages over energy, so counts and shares are approximate.", "A shell's centre is the mean energy of the middle 80% of its filled states, over all its element's atoms, and its marks are the means around their 10% and 90% points. Its count includes its share of the bonds, so a formally empty shell has one too.", "Energies are from the Fermi level, and states are counted down to −12 eV, or −17 for Ta 5d and B 2p. A shell may have gaps between its marks, so its centre is a mean and needn't be a level. Weight in a distant band can pull a mark far out, and the centre too.", "Densities of states are of both spins, and are converged to about 5%, except beside narrow peaks and in dips. Those at the Fermi level are averaged over about 0.1 eV, so beside a steep edge they take in its tail.", "The rest of the states lies in shells that aren't named, such as most elements' outer s, or in no orbital, as between the atoms. Most metals' empty p shells aren't projected on, so their neighbours' counts and shares take in part of that weight.", "These states are calculated without spin–orbit coupling, which would split Ta 5d.", "The remaining notes are on the crystal's structure and ground state.", "r²SCAN puts the magnetic metals Cr, Fe and Co too low in energy beside many of their compounds, so one that has been made can seem unstable, most of all where that element is among its competing phases.", "r²SCAN can give a metal moments that are too large, or that the real one lacks, and can choose the wrong order."], "caution": "The crystal's structure or ground state is in some doubt; see the notes after the results.", "structure": {"cell": {"a": 9.048, "c": 3.18}, "sites": [["Ta", "1a", 0, 0, 0], ["Ta", "6j", 0.0842, 0.3772, 0], ["Fe", "6k", 0.161, 0.6453, 0.5], ["B", "2c", "1/3", "2/3", 0], ["B", "6k", 0.0716, 0.8422, 0.5]], "relaxed_in": "r²SCAN", "starting_structure": "a guess, made by putting other elements into another crystal's structure, and relaxing or resizing it with learned potentials"}, "values": {"filled_shells": {"Ta 5d": {"electrons_per_atom": 4.0, "centre_eV": -3.52, "lower_mark_eV": -7.6, "upper_mark_eV": -1.1}, "Fe 3d": {"electrons_per_atom": 6.8, "centre_eV": -2.35, "lower_mark_eV": -4.5, "upper_mark_eV": -0.7}, "B 2p": {"electrons_per_atom": 2.6, "centre_eV": -4.8, "lower_mark_eV": -8.7, "upper_mark_eV": -2.0}}, "states_at_the_fermi_level_per_eV_per_atom": 0.25, "mean_states_per_eV_per_atom_in_ranges_from_the_fermi_level": {"−1.5 to 0 eV": 0.56, "−0.3 to 0 eV": 0.33, "0 to 0.3 eV": 0.31, "0 to 1.5 eV": 0.43}, "shares_at_the_fermi_level_percent": {"Fe 3d": 48, "Ta 5d": 38, "B 2p": 10, "the rest": 4}, "states_at_the_fermi_level_per_eV_per_atom_of_its_element": {"Ta 5d": 0.28, "Fe 3d": 0.41, "B 2p": 0.062}}, "ground_state": {"method": "r²SCAN", "program": "our DFT code", "energy_above_hull_meV_per_atom": 44, "magnetic_order": "antiferromagnetic"}, "notes_on_the_results": {"notes": ["Within 1.5 eV of the Fermi level the density of states, per eV and atom and averaged over about 0.1 eV, is highest (0.76) at the lower end of that range. Within 1.5 eV of the Fermi level it is lowest (0.24) at +0.05 eV.", "The remaining notes are on the crystal's structure and ground state.", "A non-collinear magnetic order, of which none was calculated, is likely to be lower.", "In its magnetic order, a distortion shifts atoms by up to 0.01 Å, which is averaged out in the structure that is given."]}, "run_times": {"this_property": ["Our DFT code, r²SCAN single point with density of states (21 atoms, 275 k-points, 1,701-point k-mesh for the density of states, spin-polarised): 7.3 min on 16 vCPUs (AMD EPYC)."]}}